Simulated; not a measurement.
{"step": "Ti(NH2)Br4* + H* → Ti(NH2)Br3* + HBr*", "face": "TiN(100)", "about": "Part of a network of reactions for the thermal atomic layer deposition of TiN on itself. The slab was cut from the crystal at rev-vdW-DF2's lattice (a = 4.230 Å), and is 6.4 Å thick, with its lowest 50% of atoms held and N and Ti outermost. In rev-vdW-DF2 it had the lowest surface energy of 6 endings with the film's own formula, of 6 low-index faces that aren't polar, each in its smallest cell. In rev-vdW-DF2's tests of this slab with Cl, CO and an adatom, a finer k-mesh than the energies' moved an energy of adsorption by up to 0.03 eV (1.4%), a wider cell (where the site was the same) by 0.010 eV (0.5%), and more held layers by 0.12 eV (6.2%), where the percentages are of those energies' mean size. Its low work function can bring the program's warning of density in the vacuum, but 7.5 Å more vacuum moved the energies of NH₃, NH₂ and Br by under 0.001 eV (0.1% of their binding). Vibrations are taken on a rigid slab, so by the reduced mass the stretch of a bond to one of its N, other than H's, can be a quarter or more too low.", "method": "Plane-wave PAW DFT in our DFT code. rev-vdW-DF2 made the structures and vibrations, from starts that learned potentials proposed, and r²SCAN+rVV10, optB88-vdW and RPBE are single points on those structures. optB88-vdW is close kin to rev-vdW-DF2, so their agreement shows little, and RPBE has no dispersion, so it binds large fragments too weakly. A star marks what is adsorbed. Each fragment is alone in its cell on a clean face, where a film that grows is crowded and rough. Energies are electronic, with no zero-point energy unless they say so. The slab is Ti48N48, with its lowest 48 atoms held, in a cell of 1.07 nm² by 25 Å, with a dipole correction. Its k-mesh is 2×2 shifted for structures and 3×3 for energies, which are extrapolated from a Gaussian smearing of 0.2 eV. Each energy had a search for lower electronic states. rev-vdW-DF2's also tested for a magnet, and the other methods have spin only where it found one. Reactants and products are each at their lowest found, and apart, from runs that aren't among those timed here.", "search": "The learned potential PET-MAD began 36 scans and 80 guesses with the bonds half made, and refined the lowest.", "known_errors": ["Against 9 binding energies of H, O and small molecules on Ru, Rh and Ir, derived from measurements, the mean absolute error was 0.33 eV (29% of the mean size) in rev-vdW-DF2, 0.49 (43%) in r²SCAN+rVV10, 0.33 (29%) in optB88-vdW and 0.29 (25%) in RPBE. In rev-vdW-DF2, all of them were too strong. RPBE's error is mostly that of NH₃ and two alkanes, which it binds too weakly or not at all. In rev-vdW-DF2, 7 differences between them of over 0.2 eV (0.61 on average) were 25% off, and 100% had the right sign. So rev-vdW-DF2 missed our pass mark (0.2 eV and 25%, with differences under 50% off and 85% right in sign). Trends between faces are barely tested. No measured case had a halogen, a precursor or a large ligand, or was on Mo or a compound.", "In all 26 whole reactions that were checked against tabulated enthalpies (of metal halides, carbonyls and RuO₄), all four methods put the way from the gaseous precursor to the film too far uphill, by a mean 1.6 to 1.9 eV a molecule (47% to 57% of the mean size). Their spread doesn't show this error, and how it's shared among the steps is unknown.", "A random 162 steps were searched again on PET-MAD alone, about three times as hard and from another seed. In rev-vdW-DF2 its top was over 0.1 eV lower (about 14% of a typical barrier) in 24, and that much higher in 11. Only 10 of the lower ones were converged saddles that lead to the products, and those were at most 0.5 eV lower.", "As a test of the program alone, VASP made r²SCAN+rVV10 single points on the same structures for 1099 steps of smaller fragments without spin. Its barriers differed from our DFT code's by a mean 0.004 eV (0.6% of their mean size), and by at most 0.03."], "outcome": "Its barrier is unknown, which doesn't show that the step is slow. The search with the potential found no path from these reactants to these products.", "notes": ["HBr* has no energy, as it relaxed to Br* + H*."], "run_times": ["a search for a fragment's poses with the learned potential PET-MAD (104 atoms): 344 s on 16 vCPUs (AMD EPYC).", "a search for a step's saddles with the learned potential PET-MAD (105 atoms): 3,549 s on 16 vCPUs (AMD EPYC)."]}